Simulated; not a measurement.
{"formula": "Mn4ZnSnC2", "space_group": "P-6m2", "property": "magnetocrystalline anisotropy and orbital moments", "method": {"name": "r²SCAN with spin–orbit coupling, in the projected form, by second variation, summed by tetrahedra", "program": "dft", "known_error": "On 20 ferromagnetic metals in our tests, given their measured structures and orders, it had the measured easy direction for 16 and the anisotropy constant within a factor of two for 10, but another order can reverse its sign. r²SCAN has no unique form for spins that can tilt. On 60 random magnets with small cells, in the DFT code but with smearing, older PAW data and coarser k-meshes, the spin–orbit part in its multicollinear form, which we trust less, differed from the projected form's by a median of 21%, and had the other sign for 6. In the projected form, second variation came within 10% of self-consistent runs for 56 of the 58 of those that had both."}, "notes": ["The anisotropy is for 0 K, and includes the dipolar energy. We haven't tested the orbital moments against measurements.", "The remaining notes are on the crystal's structure and ground state.", "r²SCAN puts grey tin, the reference for Sn, about 0.1 eV per atom too far below white tin, the metal (against the real difference in Mehl et al., arXiv:2010.07168). So a metal's formation energy can be about 0.1 eV too high for each Sn atom, as our fit to measured intermetallics also finds, with a wide scatter. That changes its energy above the hull only where elemental Sn is a competing phase.", "r²SCAN can give a metal moments that are too large, or that the real one lacks, and can choose the wrong order."], "values": {"anisotropy_constant_MJ_per_m3": 0.093, "anisotropy_energy_meV_per_magnetic_atom": 0.014, "easy_axis": "c", "direction_is_clear_of_the_k_point_error": true, "orbital_moments_μB": {"spins along c": {"Mn1": 0.021, "Mn2": 0.018}, "spins along a": {"Mn1": 0.023, "Mn2": 0.015}}}, "structure": {"cell": {"a": 2.983, "c": 12.966}, "sites": [["Mn", "2g", 0, 0, 0.32], ["Mn", "2h", "1/3", "2/3", 0.1611], ["Zn", "1a", 0, 0, 0], ["Sn", "1d", "1/3", "2/3", 0.5], ["C", "2i", "2/3", "1/3", 0.2387]], "relaxed_in": "r²SCAN", "starting_structure": "a calculated one from the Open Quantum Materials Database"}, "ground_state": {"method": "r²SCAN", "program": "dft", "energy_above_hull_meV_per_atom": 102, "magnetic_order": "antiferromagnetic"}, "notes_on_the_results": {"notes": ["In the calculated order, spins are parallel out to 4.01 Å, and opposed in all of the Mn2–Mn2 pairs at 4.18 Å and in none of the Mn1–Mn1 pairs at 4.67 Å. An element's sites are numbered as they come in the structure. The real crystal's pattern can be another.", "Spin–orbit coupling is added to the collinear state by second variation. In r²SCAN the spin moments within atomic spheres are Mn1 ±2.66, Mn2 ±2.59, C ±0.31 μB. The magnetic atoms are taken to be those of Mn1 and Mn2.", "The easy axis is c. Spins at right angles to it, along a, cost 0.0145 meV per magnetic atom more, so K = 0.093 MJ/m³, to within about 0.032 from the k-points and how they are summed.", "In meV per magnetic atom, the energy along a less that along c is made of +0.148 from spin–orbit coupling in second variation with smearing, −0.007 from removing the smearing and −0.126 from the dipolar fields between the atoms (without a sample's shape). Half the change in each element's spin–orbit energy is Mn +0.193, Zn +0.008, Sn −0.058, C +0.000. That splits what two elements cause together equally between them, and would add up to the first part if second order were exact.", "Orbital moments are means over a site's atoms, projected on orthogonalised (Löwdin) atomic orbitals, in second variation, and positive where parallel to the atom's spin.", "The dipolar part is summed over the spin density of the run without spin–orbit coupling. It leaves out each atom's field on itself, taking an atom to be all the points that lie nearest to it. With touching spheres as the atoms, it would be −0.121 meV per magnetic atom, in place of −0.126.", "In its projected form, r²SCAN sees the spin density only along the direction that is being tested, so a tilt of the spins away from that direction has no exchange field.", "The finest k-mesh has 7,938 points. The directions' energies are summed on it by tetrahedra, which have no smearing but converge more slowly with the k-mesh. The density, the spin and orbital moments and the elements' shares have a Gaussian smearing of 0.1 eV. The PAW data and the cutoff, of 528 eV, are the defaults of the DFT code."]}, "run_times": {"this_property": ["r²SCAN single point (16 atoms, 294 k-points, spin-polarised): 16 s on 8 vCPUs (Intel Xeon).", "NumPy and SciPy, dipolar sum over the spin density: 4 s on 8 vCPUs (Intel Xeon).", "r²SCAN single point with force-theorem magnetic anisotropy, continued from the converged state, 3 runs (16 atoms, 294 k-points, spin-polarised): from 60 s to 7.9 min (7,938-point k-mesh for the non-self-consistent bands) on 8 vCPUs (Intel Xeon), summing to 13 min.", "Together these used 1.8 vCPU-hours."]}}